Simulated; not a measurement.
{"formula": "HfPd9Cu2", "space_group": "P4/mmm", "property": "plasma frequency and Fermi velocity", "method": {"name": "r²SCAN", "program": "The DFT code and BoltzTraP2 26.3.1", "known_error": "In our tests on 28 metals, its plasma frequencies missed the measured ones by 13% in the median and were mostly too high, most of all in the magnets Fe and FeSn, at 1.7 and 2.6 times the measured."}, "notes": ["BoltzTraP2 interpolated the bands from 1836 irreducible k-points. The sums over the Fermi surface are at 300 K, without spin–orbit coupling. The plasma frequency is Drude's, unscreened. All electrons are taken to have one mean free path λ, which isn't calculated. Correlations that make electrons heavier are left out."], "values": {"plasma_frequency_eV": 3.58, "rms_fermi_velocity_1e5_m_per_s": 2.94, "resistivity_times_mean_free_path_1e-16_ohm_m2": 14.0, "lowest_plasma_frequency_eV": 3.56, "highest_plasma_frequency_eV": 3.6, "resistivity_times_mean_free_path_along_best_axis_1e-16_ohm_m2": 13.4, "resistivity_times_mean_free_path_along_worst_axis_1e-16_ohm_m2": 14.3}, "structure": {"cell": {"a": 3.925, "c": 11.496}, "sites": [["Hf", "1a", 0, 0, 0], ["Pd", "1c", 0.5, 0.5, 0], ["Pd", "2e", 0, 0.5, 0.5], ["Pd", "2h", 0.5, 0.5, 0.3363], ["Pd", "4i", 0, 0.5, 0.1723], ["Cu", "2g", 0, 0, 0.3405]], "relaxed_in": "r²SCAN", "starting_structure": "a calculated one from the Alexandria database"}, "ground_state": {"method": "r²SCAN", "program": "dft", "energy_above_hull_meV_per_atom": 38, "magnetic_order": "none"}, "notes_on_the_results": {"notes": ["The plasma frequency is 3.60 eV in the ab plane and 3.56 along c, with a root mean square of 3.58. On their own k-mesh, these sums have 0.84 states per eV and atom at the Fermi level.", "The resistivity times λ is 14.3 × 10⁻¹⁶ Ω m² in the ab plane and 13.4 along c, with a harmonic mean of 14.0."]}, "run_times": {"this_property": ["r²SCAN single point with band energies (12 atoms, 256 k-points, bands at 56 k-points): 31 s on 4 vCPUs (Intel Xeon).", "r²SCAN single point with band energies, 11 runs (12 atoms, 256 k-points): from 9 s (bands at 126 k-points) to 58 s (bands at 320 k-points) on 16 vCPUs, summing to 4.2 min.", "BoltzTraP2, band interpolation and Boltzmann transport, 5 runs (12 atoms, 9 bands): from 5 s (56 irreducible k-points) to 26 s (1,836 irreducible k-points) on 4 vCPUs (AMD EPYC), summing to 51 s.", "Together these used 73 vCPU-minutes."]}}